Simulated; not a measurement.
{"formula": "C11H12CoN2O4", "space_group": "P-1", "property": "electric field gradients and quadrupole couplings", "method": {"name": "r²SCAN+rVV10", "program": "dft", "known_error": "In our tests on 74 crystals, none a known magnet or with a U, 83 quadrupole couplings lay typically 10% from the measured ones, but small ones can be far off, and in four salts with nearly degenerate d orbitals Fe's Mössbauer splittings were mostly 1.6 to 3 times too large."}, "notes": ["The gradients are for atoms at rest. Vzz is the tensor's principal value of largest size. A coupling is the size of eQVzz/h, for the isotope's tabulated quadrupole moment Q (Stone, IAEA, INDC(NDS)-0833, 2021). A site's number counts its element's sites in the structure's order.", "The gradients are those of the magnetic state, whose order, uneven filling of the orbitals or slight distortion can give a site a gradient or an asymmetry that the structure's symmetry forbids. Where it makes a site's atoms differ, the largest is given. An NQR line leaves out the hyperfine field of that order, which would split it.", "Our tests had no ²H, and no ¹⁴N in a molecule. Where water or a CH₃, NH₃ or NH₄ group turns, a measured coupling is an average, and can be far smaller.", "The remaining notes are on the crystal's structure and ground state.", "Without a U, the gap in r²SCAN+rVV10 of a compound with moments on an open d shell can be several times too narrow.", "r²SCAN+rVV10 can choose the wrong magnetic order, or give one to a crystal that really has none."], "caution": "Some of these results are doubtful; see the notes after them.", "values": {"sites": {"N1": {"Vzz_1e21_V_per_m2": -3.81, "asymmetry": 0.43, "isotope": "14N", "quadrupole_coupling_size_MHz": 1.89, "highest_NQR_line_MHz": 1.62}, "N2": {"Vzz_1e21_V_per_m2": -4.78, "asymmetry": 0.57, "isotope": "14N", "quadrupole_coupling_size_MHz": 2.36, "highest_NQR_line_MHz": 2.11}, "H1": {"Vzz_1e21_V_per_m2": 2.69, "asymmetry": 0.04, "isotope": "2H", "quadrupole_coupling_size_MHz": 0.186, "highest_NQR_line_MHz": 0.141}, "H2": {"Vzz_1e21_V_per_m2": 2.64, "asymmetry": 0.03, "isotope": "2H", "quadrupole_coupling_size_MHz": 0.182, "highest_NQR_line_MHz": 0.138}, "H3": {"Vzz_1e21_V_per_m2": 2.97, "asymmetry": 0.09, "isotope": "2H", "quadrupole_coupling_size_MHz": 0.205, "highest_NQR_line_MHz": 0.159}, "H4": {"Vzz_1e21_V_per_m2": 2.76, "asymmetry": 0.02, "isotope": "2H", "quadrupole_coupling_size_MHz": 0.19, "highest_NQR_line_MHz": 0.144}, "H5": {"Vzz_1e21_V_per_m2": 3.24, "asymmetry": 0.13, "isotope": "2H", "quadrupole_coupling_size_MHz": 0.224, "highest_NQR_line_MHz": 0.175}, "H6": {"Vzz_1e21_V_per_m2": 2.71, "asymmetry": 0.02, "isotope": "2H", "quadrupole_coupling_size_MHz": 0.187, "highest_NQR_line_MHz": 0.142}, "H7": {"Vzz_1e21_V_per_m2": 2.95, "asymmetry": 0.1, "isotope": "2H", "quadrupole_coupling_size_MHz": 0.204, "highest_NQR_line_MHz": 0.158}, "H8": {"Vzz_1e21_V_per_m2": 3.01, "asymmetry": 0.09, "isotope": "2H", "quadrupole_coupling_size_MHz": 0.208, "highest_NQR_line_MHz": 0.161}, "H9": {"Vzz_1e21_V_per_m2": 2.73, "asymmetry": 0.02, "isotope": "2H", "quadrupole_coupling_size_MHz": 0.189, "highest_NQR_line_MHz": 0.142}, "H10": {"Vzz_1e21_V_per_m2": 2.72, "asymmetry": 0.01, "isotope": "2H", "quadrupole_coupling_size_MHz": 0.188, "highest_NQR_line_MHz": 0.142}, "H11": {"Vzz_1e21_V_per_m2": 2.71, "asymmetry": 0.03, "isotope": "2H", "quadrupole_coupling_size_MHz": 0.187, "highest_NQR_line_MHz": 0.142}, "H12": {"Vzz_1e21_V_per_m2": 2.77, "asymmetry": 0.02, "isotope": "2H", "quadrupole_coupling_size_MHz": 0.192, "highest_NQR_line_MHz": 0.145}, "Co": {"Vzz_1e21_V_per_m2": -5.63, "asymmetry": 0.98, "isotope": "59Co", "quadrupole_coupling_size_MHz": 57.1, "highest_NQR_line_MHz": 11.0}, "C1": {"Vzz_1e21_V_per_m2": 4.03, "asymmetry": 0.43}, "C2": {"Vzz_1e21_V_per_m2": 0.91, "asymmetry": 0.36}, "C3": {"Vzz_1e21_V_per_m2": -1.82, "asymmetry": 0.05}, "C4": {"Vzz_1e21_V_per_m2": 3.03, "asymmetry": 0.43}, "C5": {"Vzz_1e21_V_per_m2": -0.49, "asymmetry": 0.83}, "C6": {"Vzz_1e21_V_per_m2": -2.54, "asymmetry": 0.4}, "C7": {"Vzz_1e21_V_per_m2": -2.01, "asymmetry": 0.15}, "C8": {"Vzz_1e21_V_per_m2": 1.8, "asymmetry": 0.68}, "C9": {"Vzz_1e21_V_per_m2": -0.51, "asymmetry": 0.53}, "C10": {"Vzz_1e21_V_per_m2": 3.65, "asymmetry": 0.49}, "C11": {"Vzz_1e21_V_per_m2": 0.61, "asymmetry": 0.97}, "O1": {"Vzz_1e21_V_per_m2": 9.63, "asymmetry": 0.94, "isotope": "17O", "quadrupole_coupling_size_MHz": 5.96, "highest_NQR_line_MHz": 1.59}, "O2": {"Vzz_1e21_V_per_m2": -12.1, "asymmetry": 0.35, "isotope": "17O", "quadrupole_coupling_size_MHz": 7.5, "highest_NQR_line_MHz": 2.2}, "O3": {"Vzz_1e21_V_per_m2": -11.7, "asymmetry": 0.65, "isotope": "17O", "quadrupole_coupling_size_MHz": 7.24, "highest_NQR_line_MHz": 2.03}, "O4": {"Vzz_1e21_V_per_m2": -13.7, "asymmetry": 0.64, "isotope": "17O", "quadrupole_coupling_size_MHz": 8.49, "highest_NQR_line_MHz": 2.38}}}, "structure": {"cell": {"a": 7.169, "b": 7.777, "c": 9.706, "alpha": 86.28, "beta": 83.49, "gamma": 85.52}, "sites": [["N", "2i", 0.2248, 0.0993, 0.4401], ["N", "2i", 0.2319, 0.8274, 0.5146], ["H", "2i", 0.0307, 0.2269, 0.8816], ["H", "2i", 0.0717, 0.6377, -0.0102], ["H", "2i", 0.1277, 0.9087, 0.3211], ["H", "2i", 0.1577, 0.9214, 0.909], ["H", "2i", 0.1964, 0.2081, 0.3798], ["H", "2i", 0.2231, 0.9691, 0.0709], ["H", "2i", 0.3306, 0.2053, 0.6116], ["H", "2i", 0.3431, 0.8598, 0.7059], ["H", "2i", 0.3546, 0.3616, 0.9475], ["H", "2i", 0.4171, 0.6871, 0.8896], ["H", "2i", 0.4311, 0.1752, 0.8614], ["H", "2i", 0.5083, 0.8886, 0.9003], ["Co", "2i", 0.2005, 0.5748, 0.5468], ["C", "2i", 0.079, 0.5131, 0.277], ["C", "2i", 0.1057, 0.7215, 0.0689], ["C", "2i", 0.1895, 0.9392, 0.4117], ["C", "2i", 0.2059, 0.615, 0.1765], ["C", "2i", 0.2226, 0.8652, -0.0003], ["C", "2i", 0.292, 0.0918, 0.5671], ["C", "2i", 0.2961, 0.922, 0.6124], ["C", "2i", 0.3911, 0.6177, 0.1869], ["C", "2i", 0.4233, 0.7919, 0.9586], ["C", "2i", 0.4763, 0.5181, 0.3025], ["C", "2i", 0.4813, 0.2799, 0.9151], ["O", "2i", 0.0009, 0.4063, 0.6173], ["O", "2i", 0.0403, 0.3648, 0.2556], ["O", "2i", 0.346, 0.4906, 0.7041], ["O", "2i", 0.3734, 0.445, 0.4011]], "relaxed_in": "r²SCAN+rVV10", "starting_structure": "a measured one from the Crystallography Open Database"}, "ground_state": {"method": "r²SCAN+rVV10", "program": "dft", "energy_above_hull_meV_per_atom": 166, "magnetic_order": "antiferromagnetic"}, "notes_on_the_results": {"notes": ["By Löwdin's projections, Co's d orbitals hold 7.27 electrons, and dxy + dx²−y² − (dxz + dyz)/2 − dz² is −0.24, with z along the axis of Vzz. These counts move charge from anions to cations, so they compare only between sites with like neighbours, and to about 0.03 electron. A positive imbalance makes Vzz more positive, but uneven p orbitals, which aren't counted, often outweigh it.", "Where the asymmetry is near 1, Vzz's sign and axis say little.", "The remaining notes are on the crystal's structure and ground state.", "Its volume ends 6% smaller than in the measured structure from which it began. The calculation leaves out thermal and zero-point expansion."]}, "run_times": {"this_property": ["r²SCAN+rVV10 single point with electric field gradients (60 atoms, 80 k-points, spin-polarised): 3.3 min on 16 vCPUs (AMD EPYC).", "r²SCAN+rVV10 single point (60 atoms, 80 k-points, spin-polarised): 3.8 min on 16 vCPUs (AMD EPYC).", "Together these used 1.9 vCPU-hours."]}}